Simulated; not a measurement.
{"formula": "Eu2BN2Br", "space_group": "R-3m", "property": "orbital make-up of the electronic states", "method": {"name": "r²SCAN, with Löwdin's projections of the states", "program": "our DFT code", "known_error": "In our tests on 61 crystals, our DFT code and VASP agreed within 0.05 eV on a centre and 1 point on a share nine times in ten, but another choice of orbitals often changes a share by 10 to 60% of itself, and typically moves a centre by 0.1 eV, or by 0.3 for an early metal's d and 0.7 for a metal's p."}, "notes": ["Our DFT code projects the states on free atoms' orbitals, made orthogonal by Löwdin's method, and our own script averages over energy, so counts and shares are approximate.", "A shell's centre is the mean energy of the middle 80% of its filled states, over all its element's atoms, and its marks are the means around their 10% and 90% points. Its count includes its share of the bonds, so a formally empty shell has one too.", "What a shell has below the lowest energy that is counted, as in the 2s bands of N, O and F, is left out, so its count can be short.", "Energies are from the valence-band top, and states are counted down to −12 eV. A shell may have gaps between its marks, so its centre is a mean and needn't be a level. Weight in a distant band can pull a mark far out, and the centre too.", "The shares of the highest filled and the lowest empty state are means over any states that are degenerate with them. Those within 0.3 eV can differ, since a flatter band nearby can outweigh that state.", "The d shell of Eu is wide enough to take in part of the neighbours' states, so its weight in the filled states can be too high.", "These states are calculated without spin–orbit coupling, which would split Br 4p and Eu 4f.", "The remaining notes are on the crystal's structure and ground state.", "r²SCAN can make the volume of a compound of divalent Eu 5% too small.", "r²SCAN puts europium's filled 4f states too high, so the real gap may be much wider than r²SCAN's.", "r²SCAN can choose the wrong magnetic order, or give one to a crystal that really has none."], "caution": "Some of these results are doubtful; see the notes after them.", "values": {"filled_shells": {"Eu 5d": {"electrons_per_atom": 1.0, "centre_eV": -5.18, "lower_mark_eV": -6.8, "upper_mark_eV": -2.2}, "Eu 4f": {"electrons_per_atom": 6.9, "centre_eV": -0.21, "lower_mark_eV": -0.3, "upper_mark_eV": -0.1}, "B 2p": {"electrons_per_atom": 1.4, "centre_eV": -5.45, "lower_mark_eV": -6.0, "upper_mark_eV": -5.1}, "N 2p": {"electrons_per_atom": 4.1, "centre_eV": -4.79, "lower_mark_eV": -6.6, "upper_mark_eV": -3.2}, "Br 4p": {"electrons_per_atom": 5.3, "centre_eV": -5.98, "lower_mark_eV": -6.8, "upper_mark_eV": -5.3}}, "shares_within_0.3_eV_of_the_valence_band_top_percent": {"Eu 4f": 98, "Eu 5d": 1}, "shares_within_0.3_eV_of_the_conduction_band_bottom_percent": {"Eu 4f": 18, "Eu 5d": 17, "N 2p": 3, "Br 4p": 2, "the rest": 60}, "shares_of_the_highest_filled_state_percent": {"Eu 4f": 95, "N 2p": 2, "Br 4p": 1, "Eu 5d": 1, "the rest": 1}, "shares_of_the_lowest_empty_state_percent": {"Eu 4f": 30, "Eu 5d": 19, "N 2p": 2, "the rest": 49}, "other_spins_edge_below_the_valence_band_top_eV": 2.93, "other_spins_edge_above_the_conduction_band_bottom_eV": 0.17, "top_and_bottom_have_opposite_spins": false}, "structure": {"cell": {"a": 4.025, "c": 26.604}, "sites": [["Eu", "6c", 0, 0, 0.2513], ["B", "3a", 0, 0, 0], ["N", "6c", 0, 0, 0.0505], ["Br", "3b", 0, 0, 0.5]], "relaxed_in": "r²SCAN", "starting_structure": "a calculated one from the Materials Project"}, "ground_state": {"method": "r²SCAN", "program": "our DFT code", "energy_above_hull_meV_per_atom": 0, "magnetic_order": "ferromagnetic", "kind_of_order_is_decided_in_this_method": false}, "notes_on_the_results": {"notes": ["The rest of the states lies in shells that aren't named, such as most elements' outer s, or in no orbital, as between the atoms. At the conduction-band bottom it is so large that the named shells are a poor description. Most metals' empty p shells aren't projected on, so their neighbours' counts and shares take in part of that weight.", "The remaining notes are on the crystal's structure and ground state.", "The magnetic order is undecided, since the lowest states are too close to rank with confidence.", "The gap depends on the order: in r²SCAN and on the same k-points, another state, with opposed spins and no net moment, has a gap that is 0.10 eV wider."]}, "run_times": {"this_property": ["Our DFT code, r²SCAN single point with density of states (6 atoms, 9×9×9 k-mesh, 16×16×16 k-mesh for the density of states, spin-polarised): 48 s on 16 vCPUs (AMD EPYC)."]}}